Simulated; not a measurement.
{"formula": "AcRhPuO6", "space_group": "P312", "property": "Bader charges", "method": {"name": "r²SCAN+U (U = 1 eV on Pu), with Bader's analysis of the density", "program": "our DFT code", "known_error": "In our tests on over 100 crystals, our DFT code's and VASP's mean charges of an element differed by 0.01 e in the median, and by about 0.3 e at most, in perchlorates, where our DFT code's match a calculation with all the electrons."}, "notes": ["A Bader charge is not an oxidation state: in a salt it's usually smaller, and in an alloy it also counts how the atoms share the space.", "Our own script averages the atoms' charges, and gives any maximum of the density on a bond between two like atoms of a non-metal or metalloid to those atoms.", "The values leave out spin–orbit coupling.", "The remaining notes are on the crystal's structure and ground state.", "With spin–orbit coupling a gap in r²SCAN+U is usually too narrow, so it needn't be nearer the real one than the gap without.", "r²SCAN+U can choose the wrong magnetic order, or give one to a crystal that really has none."], "caution": "The crystal's structure or ground state is in some doubt; see the notes after the results.", "values": {"mean_charges_e": {"Rh": 1.48, "Ac": 2.41, "Pu": 2.59, "O": -1.08}, "mean_basin_volumes_Å3": {"Rh": 11.4, "Ac": 22.9, "Pu": 14.2, "O": 14.6}}, "structure": {"cell": {"a": 5.293, "c": 5.616}, "sites": [["Rh", "1a", 0, 0, 0], ["Ac", "1d", "1/3", "2/3", 0.5], ["Pu", "1e", "2/3", "1/3", 0], ["O", "6l", 0.3219, 0.021, 0.7917]], "relaxed_in": "r²SCAN+U (U = 1 eV on Pu)", "starting_structure": "a calculated one from the Alexandria database"}, "ground_state": {"method": "r²SCAN+U", "program": "our DFT code", "energy_above_hull_meV_per_atom": 114, "magnetic_order": "ferromagnetic", "kind_of_order_is_decided_in_this_method": false}, "notes_on_the_results": {"notes": ["The remaining notes are on the crystal's structure and ground state.", "The ground state's moments on plutonium are the spins alone, without the orbital moments that spin–orbit coupling brings. The real moments on plutonium, and their order, may be quite different, or they may vanish.", "The magnetic order is undecided, since the lowest states are too close to rank with confidence.", "The gap depends on the order: in r²SCAN+U and on the same k-points, another state, with opposed spins and no net moment, has a gap that is 0.11 eV wider."]}, "run_times": {"this_property": ["Our DFT code, r²SCAN+U single point with Bader charges (9 atoms, 392 k-points, spin-polarised): 99 s on 4 vCPUs (Intel Xeon)."]}}